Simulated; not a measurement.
{"formula": "Au2SnSb", "space_group": "P4/mmm", "property": "optical response and colour of a metal", "method": {"name": "r²SCAN", "program": "dft", "known_error": "In our tests on 21 metals, its reflectance near 633 nm missed the measured one by 4 percentage points in the median, but by 19 to 28 in copper, TiN and AuAl₂, and in an earlier test by 38 in VN."}, "notes": ["The spectrum is that of independent particles, without local fields or spin–orbit coupling. The free electrons' damping isn't calculated, but taken as 0.1 eV. The transitions between bands are smeared by 0.1 eV, and their lifetimes, which would smooth peaks and dips, are left out.", "A reflectance is a flat surface's at normal incidence, and the colour is that of its mirror reflection in daylight. They and ε are means over polarisations. The film is free-standing and has that mean ε, and the sunlight is AM1.5G. The sphere is far smaller than the wavelength, and a value for a range is a mean over photon energy. The dip is the lowest clear local minimum from 390 to 750 nm, and its place is only rough.", "r²SCAN puts the filled d bands of Au too high, so any transitions from them begin too low, in a true metal by some tenths of an eV.", "The lowest plasmon is taken as the first energy at which ε₁ rises through zero with an ε₂ under 2, or under 5 if that zero is sharp. The strongest peak of energy loss can lie far higher. Over 8 eV ε₁ often grazes zero, so the plasmon can be many eV wide, and another zero could have counted. Its energy hasn't been tested against measurement."], "values": {"unscreened_plasma_energy_of_free_electrons_eV": 9.49, "least_unscreened_plasma_energy_over_polarisations_eV": 9.23, "polarisation_of_plasmon_and_onset": "none, as they are those of the mean ε", "lowest_plasmon_eV": 9.95, "interband_onset_eV": null, "reflectance_percent": {"450 nm": 84, "550 nm": 83, "633 nm": 77, "650 nm": 78}, "permittivity_at_633_nm": {"ε1": -25, "ε2": 26}, "dip_in_reflectance": {"wavelength_nm": 630, "reflectance_percent": 77}, "interband_ε2": {"0.5 eV": 50, "0.75 eV": 31, "1 eV": 31, "1.25 eV": 27, "1.5 eV": 25, "2 eV": 25, "3 eV": 6.1, "5 eV": 2.9}, "plasmonic_quality_−ε1/ε2_at_633_nm": 0.96, "colour_CIELAB": {"L*": 92, "a*": -2, "b*": -2, "C*": 2}, "sunlight_absorbed_by_an_opaque_piece_percent": 15, "daylight_through_a_10_nm_film_percent": 14, "width_of_hyperbolic_range_eV": 0.0, "absorption_of_a_small_sphere_in_water_um2_per_um3": {"400 to 700 nm": 6.5, "700 to 1350 nm": 1.8}, "mean_interband_ε2_from_800_to_2500_nm": 31}, "structure": {"cell": {"a": 4.025, "c": 5.704}, "sites": [["Au", "1a", 0, 0, 0], ["Au", "1d", 0.5, 0.5, 0.5], ["Sn", "1b", 0, 0, 0.5], ["Sb", "1c", 0.5, 0.5, 0]], "relaxed_in": "r²SCAN", "starting_structure": "a calculated one from the Alexandria database"}, "ground_state": {"method": "r²SCAN", "program": "dft", "energy_above_hull_meV_per_atom": 30, "magnetic_order": "none"}, "notes_on_the_results": {"notes": ["The free electrons' plasma energy is 9.49 eV (9.6 across c and 9.2 along c). With the transitions between bands, the lowest plasmon lies at 9.95 eV, where the mean ε₁ rises through zero and ε₂, with the free electrons' part, is 1.3.", "Up to 8 eV, the mean ε₂ of the transitions between bands has a local peak of 3.0 at 5.3 eV. It is already over 1 at 0.3 eV, the lowest energy that is looked at, so no onset is given. A clear window, in which it stays under 1 just above the plasmon, is looked for only where the plasmon lies under 5 eV.", "The absorption of a small sphere of it in water has no strong, clear peak between 0.5 and 5 eV, but rises to 180 μm² per μm³ by 5 eV. The sphere's plasmon needs ε₁ near −3.5 and a small ε₂.", "The remaining notes are on the crystal's structure and ground state.", "The crystal's relaxation began in space group Pmc2_1 with 8 atoms in the primitive cell, and ended within 0.03 Å of the higher symmetry of space group P4/mmm."]}, "run_times": {"this_property": ["r²SCAN single point with independent-particle optics (4 atoms, 640 k-points, 320-point k-mesh for the optics, 64 bands, k·p interpolation between the k-points): 35 s on 4 vCPUs (AMD EPYC)."]}}